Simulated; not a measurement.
{"material": "amorphous MgAl₂O₄", "defect": "Sb in place of Al", "method": "These results are calculated by density functional theory, in the hybrid HSE06 unless a key names another functional. The film is modelled by 6 periodic cells, with no surface, which were chosen from 8 for a low energy and a wide gap. First the learned potential PET-MAD-S 1.6 quenched them from the melt at about 60 K/ps, with springs to keep hot anions from pairing. r²SCAN then aged each by keeping whichever of over 100 local disturbances lowered it, and r²SCAN+rVV10 relaxed it to zero stress. Plain r²SCAN then relaxed its atoms once more. Each site is a random Al atom of a cell. The film only relaxes about the defect, and isn't melted or annealed with it, so an impurity that was there during growth may be bonded otherwise. Our plane-wave PAW DFT code relaxed each charge at fixed volume and spin, first in r²SCAN (500 eV) from distorted starts and from the neighbouring charges' structures, and then in HSE06 (450 eV) from the best of those, at the k-point (¼, ¼, ¼), with Γ too for the band edges. Spin–orbit coupling and zero-point motion are left out. Charged cells have Kumagai and Oba's correction, and vertical levels that of Gake et al., both in our own code, with the film's dielectric constants from perturbation theory in r²SCAN, at Γ in one to three of its cells.", "known_error": "In our tests, mostly on vacancies, H and main-group guests in oxides and nitrides, a site's thermodynamic level in HSE06 moved by 0.05 eV in VASP at the same structures (root mean square), by 0.2 in a cell four times as large, and by 0.2 with 60% more starts, which moved a mean of six sites by 0.1. Most hardly moved, and a few by 1 eV or more. Those starts moved HSE06's vertical levels by 0.4 eV, and formation energies in both HSE06 and r²SCAN by 0.2, apart from two sites in Si₃N₄. Where we compared them, HSE06's gaps of such cells lay from about 1.5 eV under measured ones (SiO₂ and AlN) to about 1 over (Nb₂O₅), so whether a level near an edge is in a real film's gap isn't settled.", "check_against_measurements": "In HSE06, eleven vertical levels in amorphous oxides were 0.9 eV from measured absorption, photoemission and detrapping energies (root mean square), which misses our bar of 0.6, though an absorption also has the attraction that these leave out. The error in a change was 1.2 eV, against 2.1 for predicting none. HSE06's thermodynamic levels in two silicate glasses failed against redox potentials in melts: under 80% of pairs were in order, and changes were worse than predicting none. A melt compensates each charge and these cells don't, and the errors follow the defect's charge, by about 1 eV for each unit.", "definitions": "A level is the Fermi level at which two relaxed charges are equal in energy, whatever barrier lies between them. A vertical level keeps the atoms of its first charge, and has no attraction between electron and hole. Each method's edges are its own highest filled and lowest empty levels of the same cell with nothing added. They can be tail states, and they and the film's own traps can lie on the miscoordinated atoms that a fast quench leaves. U is the level at which a charge gains an electron less that at which it loses one. It is given only at sites where every carrier is on or beside the defect, and the spin on the Sb changes in both steps with no bond between anions made or broken, so its mean needn't be the difference of the mean levels. A carrier counts as spread if under about half of it lies in a sphere of 15 atoms' volume. So small a cell can't hold a shallow, hydrogen-like state. A state with no unpaired electron is spin-restricted. Each method has its own state of each charge, which is the lowest that it found, except that one with a spread carrier has to be 0.7 eV lower to count, and one with a carrier trapped elsewhere 0.5 eV. Charges that weren't tried can be lower, as the film itself can trap further carriers. A bond is any contact within 0.45 Å of the covalent radii's sum that no third atom bridges at over 80°. Formation energies have the Fermi level at the method's own valence edge, and exchange atoms with rhombohedral Sb and fcc Al. They leave out what the glass itself gained, where undoing the defect shows a gain. If the Sb held all the change, its formal valence would be the charge plus 3. An atom's spin or share is that in its Voronoi cell.", "charges_tried": ["+2", "+1", "0", "−1"], "site": "3 of 6", "place_angstrom": [9.57, 4.56, 3.01], "bonds_of_the_Al_that_was_there_in_r2scan": "O at 1.73, O at 1.74, O at 1.75, O at 1.78 Å", "the_host_cells_atoms_by_number_of_bonds_in_r2scan": {"Al": {"4": 21, "5": 7, "6": 2}, "Mg": {"4": 1, "5": 12, "6": 2}, "O": {"2": 1, "3": 33, "4": 24, "5": 2}}, "structure_before_relaxing_made_from_the_r2scan_host": {"lattice_angstrom": [[10.257, -0.256, -0.118], [-0.259, 10.876, 0.151], [-0.118, 0.155, 10.275]], "positions_angstrom": {"Al1": [0.08, 9.85, 8.34], "Al2": [6.68, 8.64, 2.42], "Al3": [3.93, 1.21, 4.32], "Al4": [9.48, 2.02, 6.4], "Al5": [6.28, 7.71, 5.24], "Al6": [9.36, 8.42, 5.81], "Al7": [4.27, 3.64, 5.58], "Al8": [3.64, 8.59, 7.14], "Al9": [1.14, 7.04, 7.9], "Al10": [1.78, 1.08, 2.44], "Al11": [5.8, 4.53, 0.41], "Al12": [5.27, 0.43, 6.73], "Al13": [1.16, 3.9, 8.46], "Al14": [3.77, 10.62, 1.13], "Al15": [3.07, 3.81, 2.87], "Al16": [6.64, 5.72, 3.09], "Al17": [9.56, 0.28, 4.12], "Al18": [2.87, 5.58, 10.23], "Al19": [6.79, 10.56, 4.98], "Al20": [8.69, 4.76, 9.25], "Al21": [5.14, 2.03, 1.68], "Al22": [5.71, 8.4, 9.66], "Al23": [9.44, 7.4, 2.66], "Al24": [7.99, 2.78, 1.18], "Al25": [7.28, 2.84, 4.12], "Al26": [2.18, 1.19, 9.65], "Al27": [8.18, 6.97, 7.84], "Al28": [7.14, -0.04, 0.46], "Al29": [7.73, 10.25, 8.13], "Mg30": [1.93, 0.37, 6.34], "Mg31": [3.72, 7.47, 2.18], "Mg32": [9.62, 1.3, 9.29], "Mg33": [0.47, 7.15, 0.47], "Mg34": [3.81, 6.49, 5.07], "Mg35": [9.17, 4.87, 5.99], "Mg36": [2.66, 8.81, 10.04], "Mg37": [5.04, 6.29, 7.92], "Mg38": [1.63, 9.12, 3.28], "Mg39": [6.68, 3.42, 6.85], "Mg40": [9.62, 10.1, 1.17], "Mg41": [0.87, 3.24, 1.13], "Mg42": [4.36, 3.18, 8.61], "Mg43": [1.13, 6.76, 5.01], "Mg44": [1.37, 3.26, 5.03], "O45": [3.25, 1.27, 1.29], "O46": [4.48, 5.37, 9.58], "O47": [2.63, 7.43, 3.85], "O48": [1.04, 8.44, 9.01], "O49": [4.62, 4.54, 7.04], "O50": [3.19, 4.61, 4.5], "O51": [8.31, 3.09, 5.68], "O52": [8.67, 1.04, 7.57], "O53": [1.17, 0.63, 8.26], "O54": [7.57, 4.23, 0.18], "O55": [0.3, 1.49, 5.36], "O56": [2.46, 2.87, 9.02], "O57": [6.73, 2.59, 2.36], "O58": [9.47, 3.14, 2.0], "O59": [7.78, 7.21, 5.97], "O60": [6.44, 10.02, 9.43], "O61": [7.67, 7.18, 2.67], "O62": [0.44, 3.57, 6.93], "O63": [4.27, 2.52, 3.14], "O64": [5.5, 8.2, 1.16], "O65": [8.5, 9.8, 5.03], "O66": [2.54, 6.92, 0.66], "O67": [5.88, 3.38, 5.03], "O68": [8.71, 8.76, 7.62], "O69": [2.98, 9.26, 1.77], "O70": [1.73, 5.55, 8.79], "O71": [5.24, 2.89, 0.17], "O72": [3.17, 2.18, 5.63], "O73": [6.64, 7.19, 8.77], "O74": [5.64, 0.32, 1.32], "O75": [7.9, 4.92, 7.66], "O76": [9.32, 6.39, 9.23], "O77": [0.14, 8.65, 1.71], "O78": [5.43, 0.59, 4.91], "O79": [5.48, 1.95, 7.55], "O80": [5.45, 5.27, 1.91], "O81": [2.43, 11.02, 3.89], "O82": [-0.14, 8.08, 4.34], "O83": [3.36, -0.14, 9.6], "O84": [0.92, 1.26, 0.61], "O85": [2.45, 7.29, 6.71], "O86": [10.0, 3.5, 9.45], "O87": [0.29, 0.18, 2.87], "O88": [7.74, 9.83, 1.75], "O89": [5.58, 6.46, 4.23], "O90": [3.52, 10.31, 6.87], "O91": [0.55, 9.61, 6.58], "O92": [10.09, 6.56, 6.64], "O93": [2.58, 4.32, 1.26], "O94": [8.13, 1.36, 0.19], "O95": [7.96, 1.1, 4.1], "O96": [-0.27, 6.12, 2.09], "O97": [4.14, 8.21, 8.82], "O98": [6.49, 10.28, 6.78], "O99": [9.13, 10.2, 9.5], "O100": [7.89, 4.6, 3.61], "O101": [4.93, 7.65, 6.36], "O102": [0.27, 4.95, 4.59], "O103": [1.63, 2.76, 3.06], "O104": [6.18, 9.08, 4.08], "Sb105": [9.57, 4.56, 3.01]}}, "gap_in_hse06_ev": 5.14, "gap_in_r2scan_ev": 4.09, "levels": [{"charges": "+2/+1", "above_valence_edge_in_hse06_ev": 3.2, "below_conduction_edge_in_hse06_ev": 1.94, "above_valence_edge_in_r2scan_ev": 2.24}, {"charges": "+1/0", "above_valence_edge_in_hse06_ev": 2.28, "below_conduction_edge_in_hse06_ev": 2.86, "above_valence_edge_in_r2scan_ev": 1.51}, {"charges": "0/−1", "above_valence_edge_in_hse06_ev": 4.64, "below_conduction_edge_in_hse06_ev": 0.5, "above_valence_edge_in_r2scan_ev": 3.75}, {"charges": "+2/0", "above_valence_edge_in_hse06_ev": 2.74, "below_conduction_edge_in_hse06_ev": 2.4, "above_valence_edge_in_r2scan_ev": 1.87}], "vertical_levels": [{"from_charge": "+2", "to_charge": "+1", "above_valence_edge_in_hse06_ev": 4.98, "below_conduction_edge_in_hse06_ev": 0.15}, {"from_charge": "+1", "to_charge": "+2", "above_valence_edge_in_hse06_ev": 1.12, "below_conduction_edge_in_hse06_ev": 4.01}, {"from_charge": "+1", "to_charge": "0", "above_valence_edge_in_hse06_ev": 4.17, "below_conduction_edge_in_hse06_ev": 0.97}, {"from_charge": "0", "to_charge": "+1", "above_valence_edge_in_hse06_ev": 0.69, "below_conduction_edge_in_hse06_ev": 4.45}, {"from_charge": "−1", "to_charge": "0", "above_valence_edge_in_hse06_ev": 2.27, "below_conduction_edge_in_hse06_ev": 2.87}], "u_by_charge_in_hse06_ev": {"+1": -0.92, "0": 2.36}, "states_in_hse06": [{"charge": "+2", "unpaired_electrons": 0, "lowest_of_the_charges_tried_at_fermi_levels": "below 2.74 eV", "formation_energy_in_r2scan_ev": 2.75, "correction_included_in_hse06_ev": 1.0, "bonds_of_the_added_Sb": "O at 1.91, O at 1.93, O at 1.94, O at 2.04, O at 2.09, O at 2.11 Å", "unpaired_electrons_tried_in_either_method": [0], "starts": {"HSE06": 1, "r²SCAN": 10}, "largest_force_ev_per_angstrom": 0.044, "relaxed_positions_of_atoms_that_moved_over_0.15_angstrom": {"Al1": [-0.07, 9.75, 8.09], "Al3": [4.08, 1.37, 4.47], "Al4": [9.9, 2.18, 6.12], "Al6": [9.25, 8.32, 5.67], "Al7": [4.72, 3.78, 5.69], "Al8": [3.72, 8.47, 7.2], "Al10": [1.55, 1.36, 3.24], "Al12": [5.27, 0.25, 6.87], "Al14": [3.23, 11.09, 1.24], "Al15": [3.81, 4.2, 2.77], "Al17": [9.45, 0.16, 4.1], "Al18": [2.98, 5.8, 10.31], "Al21": [5.42, 2.12, 1.75], "Al22": [5.48, 8.22, 9.84], "Al23": [9.39, 7.25, 2.55], "Al24": [8.12, 2.73, 1.02], "Al25": [7.53, 2.81, 4.08], "Al26": [1.72, 1.14, 9.19], "Al27": [8.38, 6.83, 7.79], "Al28": [6.81, -0.03, 0.43], "Al29": [7.37, 9.41, 8.32], "Mg30": [1.94, 0.01, 6.05], "Mg31": [3.55, 7.88, 2.2], "Mg32": [9.15, 1.26, 8.93], "Mg34": [3.83, 6.68, 4.96], "Mg35": [9.01, 5.15, 5.77], "Mg36": [2.56, 9.07, 10.02], "Mg37": [5.41, 6.13, 7.91], "Mg38": [1.31, 9.25, 3.08], "Mg39": [6.92, 2.98, 7.19], "Mg40": [9.49, 10.18, 0.98], "Mg41": [1.32, 2.85, 0.85], "Mg42": [4.29, 2.84, 8.65], "Mg43": [1.21, 7.26, 5.16], "Mg44": [2.0, 3.83, 5.25], "O45": [2.51, 1.49, 1.74], "O46": [4.73, 5.82, 9.8], "O47": [2.62, 7.74, 3.88], "O49": [4.87, 4.37, 7.32], "O50": [3.66, 4.76, 4.5], "O51": [9.18, 3.22, 4.82], "O52": [8.61, 2.0, 7.23], "O53": [0.97, 0.49, 7.77], "O55": [0.41, 1.26, 5.18], "O56": [2.31, 2.84, 9.1], "O57": [7.0, 2.54, 2.35], "O58": [9.69, 2.95, 1.76], "O59": [7.85, 6.99, 5.8], "O60": [6.12, 9.88, 9.55], "O61": [7.63, 7.17, 2.49], "O62": [0.86, 3.59, 6.82], "O63": [4.43, 2.55, 3.14], "O64": [5.37, 8.09, 1.34], "O66": [2.51, 7.11, 0.71], "O67": [6.37, 3.38, 5.27], "O68": [8.71, 8.56, 7.43], "O69": [2.72, 9.54, 1.74], "O70": [1.85, 5.63, 8.87], "O72": [3.51, 2.49, 5.71], "O73": [6.75, 7.55, 8.68], "O74": [5.28, 0.44, 1.29], "O77": [-0.08, 8.63, 1.59], "O78": [5.47, 0.57, 5.08], "O79": [5.54, 1.68, 7.78], "O80": [5.44, 4.9, 2.12], "O81": [2.43, 11.24, 4.32], "O82": [-0.28, 8.04, 4.21], "O83": [3.09, 0.19, 9.65], "O84": [0.51, 1.13, 0.04], "O88": [7.54, 9.95, 1.72], "O91": [0.55, 9.28, 6.36], "O92": [10.07, 6.46, 6.81], "O93": [2.82, 4.44, 1.33], "O94": [7.83, 1.35, 0.02], "O96": [-0.11, 5.99, 2.1], "O97": [3.99, 8.24, 8.91], "O98": [6.48, 10.07, 6.88], "O99": [8.81, 10.14, 9.16], "O100": [8.06, 4.69, 3.45], "O101": [5.02, 7.52, 6.42], "O102": [0.63, 5.39, 4.75], "O103": [1.41, 3.19, 3.46], "Sb105": [10.07, 4.2, 3.18]}}, {"charge": "+1", "unpaired_electrons": 1, "carriers": "on or beside the defect", "formation_energy_in_r2scan_ev": 4.98, "correction_included_in_hse06_ev": 0.29, "bonds_of_the_added_Sb": "O at 1.95, O at 1.99, O at 2.07, O at 2.16, O at 2.35 Å", "atoms_with_most_spin": [{"atom": "Sb105", "spin": 0.31}, {"atom": "O58", "spin": 0.16, "from_the_added_atom_angstrom": 2.1, "bonds": "Al at 1.76, Sb at 2.07, Mg at 2.07 Å"}, {"atom": "O102", "spin": 0.14, "from_the_added_atom_angstrom": 1.9, "bonds": "Sb at 1.95, Mg at 1.99, Mg at 2.01 Å"}, {"atom": "O51", "spin": 0.13, "from_the_added_atom_angstrom": 2.4, "bonds": "Al at 1.77, Al at 1.86, Mg at 2.06, Sb at 2.35 Å"}], "other_minima": [{"uncorrected_energy_over_this_in_hse06_ev": 0.07, "unpaired_electrons": 1}], "unpaired_electrons_tried_in_either_method": [1], "starts": {"HSE06": 3, "r²SCAN": 17}, "largest_force_ev_per_angstrom": 0.006, "relaxed_positions_of_atoms_that_moved_over_0.15_angstrom": {"Al1": [-0.02, 9.7, 8.05], "Al3": [4.15, 1.28, 4.46], "Al4": [9.94, 2.25, 6.1], "Al5": [6.13, 7.76, 5.18], "Al6": [9.18, 8.3, 5.62], "Al7": [4.79, 3.65, 5.76], "Al8": [3.64, 8.33, 7.22], "Al9": [1.04, 6.93, 7.93], "Al10": [1.67, 1.32, 3.22], "Al12": [5.28, 0.11, 6.88], "Al14": [3.38, 11.03, 1.21], "Al15": [3.68, 3.99, 2.81], "Al16": [6.52, 5.81, 3.04], "Al18": [3.02, 5.75, 10.31], "Al21": [5.59, 2.11, 1.77], "Al22": [5.52, 8.24, 9.81], "Al23": [9.34, 7.22, 2.51], "Al24": [8.32, 2.75, 1.03], "Al25": [7.6, 2.96, 4.11], "Al26": [1.81, 1.05, 9.16], "Al27": [8.34, 6.83, 7.75], "Al28": [6.92, -0.03, 0.39], "Al29": [7.43, 9.4, 8.3], "Mg30": [2.0, -0.07, 6.0], "Mg31": [3.66, 7.82, 2.28], "Mg32": [9.25, 1.26, 8.94], "Mg34": [3.65, 6.55, 4.94], "Mg35": [8.53, 5.24, 5.59], "Mg36": [2.61, 9.0, 10.03], "Mg37": [5.54, 5.99, 7.89], "Mg38": [1.41, 9.25, 3.03], "Mg39": [6.97, 2.7, 7.22], "Mg40": [9.56, 10.16, 0.97], "Mg41": [1.47, 2.75, 0.83], "Mg42": [4.33, 2.75, 8.69], "Mg43": [1.16, 7.3, 5.19], "Mg44": [2.16, 3.74, 5.32], "O45": [2.62, 1.4, 1.71], "O46": [4.77, 5.75, 9.78], "O47": [2.57, 7.84, 3.92], "O49": [4.84, 4.25, 7.39], "O50": [3.88, 4.63, 4.54], "O51": [9.2, 3.39, 4.97], "O52": [8.7, 1.85, 7.21], "O53": [1.09, 0.4, 7.73], "O55": [0.5, 1.36, 5.1], "O56": [2.34, 2.78, 9.14], "O57": [7.17, 2.62, 2.35], "O58": [9.95, 2.89, 1.69], "O59": [7.64, 7.09, 5.8], "O60": [6.17, 9.9, 9.51], "O61": [7.58, 7.14, 2.41], "O62": [0.99, 3.52, 6.83], "O63": [4.55, 2.42, 3.14], "O64": [5.4, 8.14, 1.28], "O66": [2.57, 7.06, 0.75], "O67": [6.43, 3.21, 5.41], "O68": [8.75, 8.54, 7.41], "O69": [2.84, 9.49, 1.71], "O72": [3.58, 2.35, 5.73], "O73": [6.8, 7.56, 8.68], "O74": [5.42, 0.43, 1.29], "O75": [7.71, 5.06, 7.7], "O77": [-0.04, 8.61, 1.61], "O78": [5.53, 0.51, 5.12], "O79": [5.55, 1.52, 7.84], "O80": [5.37, 4.84, 2.11], "O81": [2.5, 11.15, 4.3], "O82": [-0.43, 7.84, 4.23], "O83": [3.2, 0.13, 9.62], "O84": [0.61, 1.05, 0.02], "O85": [2.38, 7.16, 6.77], "O86": [9.92, 3.51, 9.22], "O88": [7.63, 9.93, 1.68], "O89": [5.38, 6.79, 3.91], "O90": [3.53, 10.04, 6.89], "O91": [0.55, 9.22, 6.28], "O92": [9.93, 6.38, 6.67], "O93": [2.81, 4.36, 1.28], "O94": [7.94, 1.37, 0.03], "O95": [8.0, 1.14, 4.24], "O96": [-0.11, 6.01, 1.99], "O97": [4.02, 8.2, 8.92], "O98": [6.52, 9.99, 6.85], "O99": [8.87, 10.12, 9.14], "O100": [7.7, 4.82, 3.78], "O101": [4.92, 7.38, 6.41], "O102": [1.28, 5.41, 4.6], "O103": [1.82, 3.15, 3.42], "Sb105": [10.42, 4.27, 3.15]}}, {"charge": "0", "unpaired_electrons": 0, "carriers": "on or beside the defect", "lowest_of_the_charges_tried_at_fermi_levels": "above 2.74 eV and below 4.64 eV", "formation_energy_in_r2scan_ev": 6.49, "bonds_of_the_added_Sb": "O at 1.97, O at 2.00, O at 2.08, O at 2.15, Al at 2.94 Å", "unpaired_electrons_tried_in_either_method": [0, 2], "starts": {"HSE06": 2, "r²SCAN": 35}, "largest_force_ev_per_angstrom": 0.047, "relaxed_positions_of_atoms_that_moved_over_0.15_angstrom": {"Al1": [0.07, 9.77, 8.17], "Al3": [4.11, 1.28, 4.34], "Al4": [9.86, 2.03, 6.37], "Al5": [6.15, 7.8, 5.22], "Al7": [4.64, 3.59, 5.74], "Al8": [3.6, 8.34, 7.25], "Al9": [0.96, 6.95, 8.01], "Al10": [1.71, 1.17, 3.05], "Al12": [5.2, 0.14, 6.76], "Al14": [3.54, 10.9, 1.25], "Al15": [3.94, 4.11, 2.77], "Al18": [3.0, 5.68, 10.29], "Al20": [8.66, 4.79, 9.05], "Al21": [5.7, 2.09, 1.76], "Al23": [9.43, 7.21, 2.63], "Al24": [8.35, 2.86, 0.97], "Al25": [7.63, 2.98, 4.2], "Al26": [1.94, 1.07, 9.31], "Mg30": [1.97, 0.07, 6.05], "Mg31": [3.74, 7.71, 2.3], "Mg32": [9.43, 1.36, 9.16], "Mg33": [0.57, 7.03, 0.51], "Mg35": [8.56, 5.21, 5.81], "Mg37": [5.53, 5.97, 7.9], "Mg38": [1.48, 9.09, 3.18], "Mg39": [7.11, 2.41, 6.88], "Mg40": [9.68, 10.09, 1.02], "Mg41": [1.69, 2.81, 0.99], "Mg42": [4.41, 2.87, 8.67], "Mg43": [1.14, 6.99, 5.18], "Mg44": [1.95, 3.53, 5.16], "O45": [2.82, 1.3, 1.69], "O46": [4.68, 5.58, 9.71], "O47": [2.61, 7.6, 3.94], "O49": [4.64, 4.34, 7.28], "O50": [3.75, 4.59, 4.49], "O51": [8.67, 3.19, 5.77], "O52": [8.61, 1.08, 7.35], "O53": [1.17, 0.51, 7.87], "O55": [0.4, 1.32, 5.25], "O56": [2.4, 2.83, 9.21], "O57": [7.24, 2.72, 2.34], "O58": [10.05, 3.18, 1.18], "O59": [7.67, 7.21, 5.85], "O61": [7.66, 7.14, 2.52], "O62": [1.0, 3.33, 6.84], "O63": [4.59, 2.46, 3.07], "O67": [6.19, 3.06, 5.24], "O69": [2.93, 9.41, 1.81], "O70": [1.72, 5.51, 8.97], "O72": [3.46, 2.27, 5.64], "O73": [6.72, 7.33, 8.8], "O75": [7.65, 5.2, 7.65], "O76": [9.47, 6.35, 9.14], "O78": [5.45, 0.44, 4.98], "O79": [5.51, 1.58, 7.67], "O80": [5.5, 4.91, 2.11], "O81": [2.46, 11.09, 4.27], "O83": [3.29, 0.05, 9.68], "O84": [0.77, 1.1, 0.2], "O85": [2.34, 7.14, 6.83], "O86": [9.73, 3.41, 8.8], "O89": [5.43, 6.74, 3.98], "O90": [3.48, 10.05, 6.88], "O91": [0.55, 9.38, 6.42], "O92": [9.92, 6.54, 6.65], "O93": [2.95, 4.36, 1.34], "O94": [7.99, 1.41, 0.07], "O96": [-0.14, 5.96, 2.16], "O98": [6.48, 10.08, 6.75], "O99": [9.08, 10.21, 9.31], "O100": [7.73, 4.84, 4.03], "O101": [4.9, 7.44, 6.42], "O102": [0.91, 5.14, 4.64], "O103": [1.58, 2.94, 3.24], "Sb105": [10.14, 4.0, 3.08]}}, {"charge": "−1", "unpaired_electrons": 1, "carriers": "on or beside the defect", "lowest_of_the_charges_tried_at_fermi_levels": "above 4.64 eV", "formation_energy_in_r2scan_ev": 10.24, "correction_included_in_hse06_ev": -0.02, "bonds_of_the_added_Sb": "O at 1.94, O at 1.96, Mg at 3.05, Mg at 3.20 Å", "atoms_with_most_spin": [{"atom": "Sb105", "spin": 0.59}], "other_minima": [{"uncorrected_energy_over_this_in_hse06_ev": 0.94, "unpaired_electrons": 1, "carriers": "some trapped elsewhere in the film"}], "unpaired_electrons_tried_in_either_method": [1], "starts": {"HSE06": 2, "r²SCAN": 19}, "largest_force_ev_per_angstrom": 0.021, "relaxed_positions_of_atoms_that_moved_over_0.15_angstrom": {"Al3": [4.11, 1.13, 4.3], "Al4": [9.82, 2.34, 6.53], "Al5": [6.09, 7.76, 5.19], "Al6": [9.15, 8.38, 5.75], "Al7": [4.56, 3.5, 5.66], "Al8": [3.66, 8.29, 7.29], "Al9": [0.9, 6.88, 8.08], "Al10": [1.84, 1.06, 2.73], "Al12": [5.2, 0.09, 6.74], "Al13": [1.33, 3.88, 8.22], "Al14": [3.66, 10.73, 1.14], "Al15": [3.48, 3.81, 2.78], "Al16": [6.47, 5.79, 3.08], "Al20": [8.83, 4.59, 9.25], "Al21": [5.54, 2.06, 1.69], "Al23": [9.28, 7.43, 2.62], "Al24": [8.41, 3.0, 1.22], "Al25": [7.63, 3.02, 4.05], "Al26": [1.99, 1.07, 9.46], "Mg30": [1.99, 0.1, 6.13], "Mg31": [3.75, 7.55, 2.35], "Mg32": [9.4, 1.43, 9.18], "Mg34": [3.64, 6.35, 5.1], "Mg35": [8.42, 5.26, 5.8], "Mg37": [5.63, 5.86, 7.93], "Mg38": [1.49, 9.08, 3.12], "Mg39": [7.06, 2.37, 6.72], "Mg40": [9.62, 10.22, 1.06], "Mg41": [1.34, 3.02, 0.94], "Mg42": [4.42, 2.87, 8.59], "Mg43": [1.18, 7.64, 5.47], "Mg44": [1.85, 2.96, 5.03], "O45": [2.91, 1.18, 1.37], "O46": [4.64, 5.5, 9.65], "O47": [2.5, 7.54, 4.0], "O49": [4.65, 4.31, 7.18], "O50": [3.52, 4.46, 4.48], "O51": [8.6, 3.26, 5.69], "O52": [8.54, 1.1, 7.36], "O53": [1.23, 0.46, 7.97], "O57": [6.98, 2.76, 2.31], "O58": [9.88, 3.6, 0.36], "O59": [7.63, 7.23, 5.82], "O61": [7.54, 7.19, 2.55], "O62": [1.09, 3.72, 6.53], "O63": [4.45, 2.32, 3.04], "O67": [6.12, 3.04, 5.13], "O70": [1.74, 5.45, 8.91], "O72": [3.46, 2.05, 5.66], "O73": [6.76, 7.32, 8.85], "O75": [7.73, 5.17, 7.75], "O76": [9.57, 6.26, 9.14], "O78": [5.46, 0.36, 4.97], "O79": [5.5, 1.55, 7.63], "O80": [5.31, 4.95, 2.06], "O81": [2.43, 10.99, 4.14], "O82": [-0.31, 8.07, 4.28], "O84": [0.73, 1.21, 0.27], "O85": [2.35, 7.15, 6.93], "O86": [9.81, 3.21, 8.25], "O89": [5.27, 6.76, 3.94], "O90": [3.49, 9.98, 6.84], "O91": [0.56, 9.36, 6.41], "O92": [9.93, 6.59, 6.63], "O93": [2.82, 4.28, 1.22], "O98": [6.48, 10.04, 6.76], "O99": [9.09, 10.25, 9.33], "O100": [7.61, 4.89, 3.99], "O101": [4.89, 7.35, 6.42], "O102": [-0.99, 3.38, 3.01], "O103": [1.86, 2.78, 3.09], "Sb105": [10.38, 4.67, 3.34]}}]}